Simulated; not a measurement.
{"formula": "ScCoB4", "space_group": "Pbam", "property": "Bader charges", "method": {"name": "r²SCAN, with Bader's analysis of the density", "program": "our DFT code", "known_error": "In our tests on over 100 crystals, our DFT code's and VASP's mean charges of an element differed by 0.01 e in the median, and by about 0.3 e at most, in perchlorates, where our DFT code's match a calculation with all the electrons."}, "notes": ["Sites are numbered by element in the order of the structure's list, and are given only where an element's atoms differ by 0.05 e or more.", "A Bader charge is not an oxidation state: in a salt it's usually smaller, and in an alloy it also counts how the atoms share the space.", "Our own script averages the atoms' charges, and gives any maximum of the density on a bond between two like atoms of a non-metal or metalloid to those atoms.", "Electrons between the atoms, as in an electride, count as an atom's unless the density has a maximum there."], "structure": {"cell": {"a": 5.757, "b": 11.142, "c": 3.204}, "sites": [["Sc", "4g", 0.13, 0.1497, 0], ["Co", "4g", 0.1363, 0.41, 0], ["B", "4h", 0.0215, 0.6936, 0.5], ["B", "4h", 0.1133, 0.5477, 0.5], ["B", "4h", 0.1353, 0.9684, 0.5], ["B", "4h", 0.2115, 0.814, 0.5]], "relaxed_in": "r²SCAN", "starting_structure": "a calculated one from the Materials Project"}, "values": {"mean_charges_e": {"Sc": 1.69, "Co": 0.27, "B": -0.49}, "charges_of_unlike_sites_e": {"B1": -0.49, "B2": -0.55, "B3": -0.44, "B4": -0.48}, "mean_basin_volumes_Å3": {"Sc": 9.1, "Co": 9.4, "B": 8.2}}, "ground_state": {"method": "r²SCAN", "program": "our DFT code", "energy_above_hull_meV_per_atom": 0, "magnetic_order": "none"}, "run_times": {"this_property": ["Our DFT code, r²SCAN single point with Bader charges (24 atoms, 396 k-points): 24 s on 16 vCPUs (AMD EPYC)."]}}